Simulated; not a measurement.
{"formula": "Sc4GeSe3", "space_group": "Cmmm", "property": "plasma frequency and Fermi velocity", "method": {"name": "r²SCAN", "program": "The DFT code and BoltzTraP2 26.3.1", "known_error": "In our tests on 28 metals, its plasma frequencies missed the measured ones by 13% in the median and were mostly too high, most of all in the magnets Fe and FeSn, at 1.7 and 2.6 times the measured."}, "notes": ["BoltzTraP2 interpolated the bands from 3726 irreducible k-points. The sums over the Fermi surface are at 300 K, without spin–orbit coupling. The plasma frequency is Drude's, unscreened. All electrons are taken to have one mean free path λ, which isn't calculated. Correlations that make electrons heavier are left out."], "structure": {"cell": {"a": 7.773, "b": 10.978, "c": 3.868}, "sites": [["Sc", "4g", 0.2623, 0, 0], ["Sc", "4j", 0, 0.2583, 0.5], ["Ge", "2c", 0.5, 0, 0.5], ["Se", "2d", 0, 0, 0.5], ["Se", "4e", 0.25, 0.25, 0]], "relaxed_in": "r²SCAN", "starting_structure": "a calculated one from the Alexandria database"}, "values": {"plasma_frequency_eV": 4.07, "rms_fermi_velocity_1e5_m_per_s": 5.61, "resistivity_times_mean_free_path_1e-16_ohm_m2": 17.4, "lowest_plasma_frequency_eV": 4.01, "highest_plasma_frequency_eV": 4.13, "resistivity_times_mean_free_path_along_best_axis_1e-16_ohm_m2": 17.3, "resistivity_times_mean_free_path_along_worst_axis_1e-16_ohm_m2": 17.5}, "ground_state": {"method": "r²SCAN", "program": "dft", "energy_above_hull_meV_per_atom": 1, "magnetic_order": "none"}, "notes_on_the_results": {"notes": ["The plasma frequency is 4.13 eV along b, 4.07 along c and 4.01 along a, with a root mean square of 4.07. On their own k-mesh, these sums have 0.42 states per eV and atom at the Fermi level.", "The resistivity times λ is 17.3 × 10⁻¹⁶ Ω m² along b, 17.4 along a and 17.5 along c, with a harmonic mean of 17.4."]}, "run_times": {"this_property": ["r²SCAN single point with band energies (8 atoms, 250 k-points, bands at 80 k-points): 18 s on 4 vCPUs (AMD EPYC).", "r²SCAN single point with band energies, 9 runs (8 atoms, 250 k-points): from 10 s (bands at 320 k-points) to 37 s (bands at 1,863 k-points) on 16 vCPUs (AMD EPYC), summing to 2.9 min.", "BoltzTraP2, band interpolation and Boltzmann transport, 4 runs (8 atoms, 5 bands): from 3 s (80 irreducible k-points) to 9 s (1,391 irreducible k-points) on 4 vCPUs (AMD EPYC), summing to 19 s.", "BoltzTraP2, band interpolation and Boltzmann transport (8 atoms, 5 bands, 3,726 irreducible k-points): 49 s on 32 vCPUs (AMD EPYC).", "Together these used 75 vCPU-minutes."]}}